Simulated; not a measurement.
{"formula": "Ba8Pt3Cu", "space_group": "R-3m", "property": "orbital make-up of the electronic states", "method": {"name": "r²SCAN+rVV10, with Löwdin's projections of the states", "program": "our DFT code", "known_error": "In our tests on 61 crystals, our DFT code and VASP agreed within 0.05 eV on a centre and 1 point on a share nine times in ten, but another choice of orbitals often changes a share by 10 to 60% of itself, and typically moves a centre by 0.1 eV, or by 0.3 for an early metal's d and 0.7 for a metal's p."}, "notes": ["Our DFT code projects the states on free atoms' orbitals, made orthogonal by Löwdin's method, and our own script averages over energy, so counts and shares are approximate.", "A shell's centre is the mean energy of the middle 80% of its filled states, over all its element's atoms, and its marks are the means around their 10% and 90% points. Its count includes its share of the bonds, so a formally empty shell has one too.", "Energies are from the Fermi level, and states are counted down to −12 eV, or −17 for Ba 5p. A shell may have gaps between its marks, so its centre is a mean and needn't be a level. Weight in a distant band can pull a mark far out, and the centre too.", "Densities of states are of both spins, and are converged to about 5%, except beside narrow peaks and in dips. Those at the Fermi level are averaged over about 0.1 eV, so beside a steep edge they take in its tail.", "The rest of the states lies in shells that aren't named, such as most elements' outer s, or in no orbital, as between the atoms. Most metals' empty p shells aren't projected on, so their neighbours' counts and shares take in part of that weight.", "The empty d shell of Ba is projected on for the shares, and not for the counts.", "The d shell of Ba is wide enough to take in part of the neighbours' states, so its weight at the Fermi level can be too high.", "These states are calculated without spin–orbit coupling, which would split Ba 5p and Pt 5d."], "caution": "The crystal's structure or ground state is in some doubt; see the notes after the results.", "structure": {"cell": {"a": 9.143, "c": 22.381}, "sites": [["Ba", "6c", 0, 0, 0.2425], ["Ba", "18h", 0.1621, 0.8379, 0.0911], ["Pt", "9d", 0.5, 0, 0.5], ["Cu", "3b", 0, 0, 0.5]], "relaxed_in": "r²SCAN+rVV10", "starting_structure": "a calculated one from the Alexandria database"}, "values": {"filled_shells": {"Ba 5p": {"electrons_per_atom": 6.0, "centre_eV": -14.26, "lower_mark_eV": -14.5, "upper_mark_eV": -14.1}, "Pt 5d": {"electrons_per_atom": 9.5, "centre_eV": -3.07, "lower_mark_eV": -3.4, "upper_mark_eV": -2.9}, "Cu 3d": {"electrons_per_atom": 9.9, "centre_eV": -3.07, "lower_mark_eV": -3.2, "upper_mark_eV": -3.0}}, "states_at_the_fermi_level_per_eV_per_atom": 0.69, "mean_states_per_eV_per_atom_in_ranges_from_the_fermi_level": {"−1.5 to 0 eV": 0.49, "−0.3 to 0 eV": 0.5, "0 to 0.3 eV": 0.92, "0 to 1.5 eV": 1.32}, "shares_at_the_fermi_level_percent": {"Ba 5d": 66, "Pt 5d": 2, "the rest": 32}, "states_at_the_fermi_level_per_eV_per_atom_of_its_element": {"Ba 5d": 0.69, "Pt 5d": 0.043, "Cu 3d": 0.018}}, "ground_state": {"method": "r²SCAN+rVV10", "program": "our DFT code", "energy_above_hull_meV_per_atom": 40, "magnetic_order": "none", "kind_of_order_is_decided_in_this_method": false}, "notes_on_the_results": {"notes": ["Within 1.5 eV of the Fermi level the density of states, per eV and atom and averaged over about 0.1 eV, is highest (2.51) at the upper end of that range. Within 1.5 eV of the Fermi level it is lowest (0.094) at the lower end of that range.", "The remaining notes are on the crystal's structure and ground state.", "The magnetic order is undecided, since the lowest states are too close to rank with confidence."]}, "run_times": {"this_property": ["Our DFT code, r²SCAN+rVV10 single point with density of states, 2 runs (12 atoms, 5×5×5 k-mesh, 9×9×9 k-mesh for the density of states): 42 to 55 s each on 16 vCPUs (AMD EPYC).", "Of these, the runs added for the analysis of the shells (methods run: r²SCAN+rVV10) used 11 vCPU-minutes.", "Of these, the runs added for the analysis of the Fermi level (methods run: r²SCAN+rVV10) used 15 vCPU-minutes.", "A calculation may also rest on runs that weren't added for it."]}}